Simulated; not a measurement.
{"formula": "GdB6", "space_group": "Pm-3m", "property": "relaxed structure and ground state", "method": {"name": "BLYP", "program": "dft", "in_general": "The crystal is relaxed with density functional theory in a plane-wave PAW code, using BLYP, a GGA functional, with spin. DFT starts from a learned potential's guess (PET-MAD or PET-OMat) where that lies near the starting structure, and from the starting structure too where the guess goes far. A few collinear magnetic orders are tried wherever a moment survives, and the relaxation keeps the starting symmetry unless such an order lowers it. All this is at 0 K, for perfectly ordered crystals, without zero-point energy, spin–orbit coupling, a Hubbard U or long-range dispersion forces."}, "values": {"volume_Å3_per_atom": 10.15, "density_g_per_cm3": 5.19, "formation_energy_eV_per_atom": -0.482, "band_gap_eV": 0.0, "magnetic_order": "antiferromagnetic", "net_spin_moment_μB_per_formula_unit": 0.0, "largest_atomic_spin_moment_μB": 6.73}, "structure": {"cell": {"a": 4.141}, "sites": [["Gd", "1a", 0, 0, 0], ["B", "6f", 0.1995, 0.5, 0.5]], "relaxed_in": "BLYP", "starting_structure": "a measured one from the Crystallography Open Database", "before_relaxation": {"space_group": "Pm-3m", "cell": {"a": 4.112}, "sites": [["Gd", "1a", 0, 0, 0], ["B", "6f", 0.207, 0.5, 0.5]]}}, "measured": ["Measured at an unlisted temperature: a = 4.112 Å (Comptes Rendus Hebdomadaires des Seances de l'Academie des Sciences 234, 2621, 1952; COD 1009053). The relaxed volume is 2.1% larger. In the measured cell, the relaxed fractional coordinates put every atom within 0.04 Å of its measured place."], "notes_on_the_results": {"notes": ["Relaxed GdB₆: space group Pm-3m, 7 atoms in the primitive cell, 10.15 Å³ per atom, 5.19 g/cm³", "Neighbours: Gd has 24 B at 3.04 Å. B has 5 B (1 at 1.65 and 4 at 1.76 Å) and 4 Gd at 3.04 Å.", "Formation energy: −0.482 eV per atom, from hcp Gd (space group P6_3/mmc, antiferromagnetic in BLYP, unlike the real metal) and α-rhombohedral B (space group R-3m).", "Magnetism: antiferromagnetic, with no net moment. Spins are opposed in 2/3 of the Gd–Gd pairs at 4.14 Å and in 2/3 at 5.86 Å. The spins form alternating (110) layers, 2.9 Å apart. The moments within atomic spheres, whose radii are about 0.4 of each atom's shortest bond and so grow with it, are Gd ±6.73 μB.", "This is the lowest state found from four collinear starts. On the structure relaxed from parallel spins, rougher runs with fewer k-points give the states these energies in meV per Gd, by the share of Gd–Gd pairs that are opposed: this order (2/3 at 4.14 Å), −2.7; parallel, 0; all at 4.14 Å, +2.6; 1/3 at 4.14 Å, +11.3. With the full k-points, and relaxed only where that promised a gain, this state lies 6.2 meV per Gd below parallel spins. This order promised next to none, so its structure is the one to which the parallel start relaxed.", "Band gap (BLYP): none, so it is a metal. The density of states at the Fermi level, averaged over about 0.1 eV, is 0.32 per eV per atom."]}, "run_times": {"this_calculation": ["BLYP single point, 8 runs (spin-polarised): from 2 s (7 atoms, 128 k-points) to 42 s (14 atoms, 686 k-points) on 4 vCPUs, summing to 86 s.", "BLYP relaxation (7 atoms, 9×9×9 k-mesh, spin-polarised, 6 steps): 21 s on 4 vCPUs (Intel Xeon).", "BLYP single point with band energies (14 atoms, 686 k-points, bands at 163 k-points, spin-polarised): 13 s on 16 vCPUs (AMD EPYC).", "Together these used 11 vCPU-minutes."]}}